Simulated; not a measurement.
{"series": "Hyperfine couplings: single H atoms in oxygen vacancies in amorphous In–Ga–Zn oxide (In:Ga:Zn = 3:2:1)", "what_changes": "the site", "about": "These values are gathered from the members' own records, and the series may have further members that aren't given here. A pair of members is compared in the methods that have both. The methods disagree on it if two put it in opposite orders, each by more than any stated margin, and it's otherwise too close to tell if one is within that margin. Signs are counted likewise. A percentage is null where the mean size is within the margin. Agreement between methods doesn't show that they're right.", "quantities": [{"quantity": "the standard deviation of the whole ESR pattern at charge 0 (with one electron trapped on metals), in mT", "methods_and_checks": ["Plane-wave PAW DFT in VASP 6.6.1, with the potentials In_d, Ga_d_GW, Zn, O and H, at 450 eV, in a periodic amorphous cell of about 72 metal atoms, made self-consistent at the one k-point (¼, ¼, ¼). Each run begins with a rough one in PBEsol, which in a charged cell gives a BRMIX warning, as it starts from neutral atoms. Every run is a single point at a structure that r²SCAN relaxed in our DFT code, in a cell that a learned potential had quenched. A defect's structure is a minimum from a search about one site. It needn't be the lowest there, nor its charge the stable one. The cell has one defect for about 100 O, and a uniform background cancels any charge. Its O are matched to the perfect film's by the least movement, which also names any vacant site, and a distance from the defect is from the nearest of that site and its H. r²SCAN and LAK are meta-GGAs, and HSE06 is a screened hybrid. A hyperfine coupling, as ESR or ENDOR sees it, is between the cell's one unpaired electron and a nucleus, with the atoms at rest, scalar relativity and no spin–orbit coupling. It has an isotropic (Fermi contact) part and a dipolar one, and its principal values include both. The core's polarisation is included for O, and left out for the metals. The nuclear g-factors are 5.586 for ¹H, −0.758 for ¹⁷O, 1.231 for ¹¹⁵In, 1.344 for ⁶⁹Ga and 0.350 for ⁶⁷Zn, from PySCF's table. An atom's spin is that within its own sphere, so the atoms' spins add up to less than one, and H's small sphere holds only about 37% of a neutral H atom's. The spread is the share of the atoms over which the spin lies, by the participation ratio of their spins' sizes. The pattern's standard deviation is that in field of all the ESR lines together, resolved splittings included, from the couplings of all the cell's In, Ga and H, taken as those isotopes, over all directions, at a g of 2 and in a much greater field. It isn't one line's width, and where one nucleus gives most of it, ESR may see separate lines. In, Ga and Zn count as bonded to O within 2.65, 2.35 and 2.5 Å, and to H within 2.45, 2.2 and 2.25, and H to O within 1.3. Such a form is almost never the stable one, and many sites have none. Of about 2,100, 99% lay over the mean of the two neighbouring charges in HSE06, and a neutral H atom by 1.7 to 3.2 eV. In eight small radicals in r²SCAN, each element's largest principal values were on average within 3% of those of PySCF with all electrons. In another, whose spin lies in a p orbital of O, r²SCAN's isotropic part there was 50% too large, and HSE06's 4%. At a Zn with spin in its d shell, the core's term that is left out can exceed the isotropic coupling. In six defects' cells in r²SCAN, four k-points moved the largest isotropic coupling by at most 3%, though in three the gap closed, so a larger cell, which wasn't tried, might not hold the electron so. LAK's and HSE06's values are at r²SCAN's structure, and would differ at their own. No second code has repeated a film. Against the largest principal values at ten nuclei, of interstitial Zn in ZnSe, H in CaF₂, muonium in MgO and the radicals ZnH, GaO and InO, HSE06's median miss was 5%, with eight within 30%, which passes our bars of 15% and three quarters. r²SCAN's was 5%, and LAK's 6%. But the only Ga and In among them, in GaO and InO, were 46 and 68% too small in HSE06, 30 and 44% in r²SCAN, and 10 and 12% in LAK. We found no measured coupling of a vacancy, or in a film."], "members": [{"member": "cell 1, site 157", "note": "Its form is shallow in r²SCAN, and may ionise in a larger cell. Its form lies over another that a wider search found at its site.", "r²SCAN": 525.6, "LAK": 544.7, "HSE06": 549.5}, {"member": "cell 1, site 157, from a later search", "note": "Its form is shallow in r²SCAN, and may ionise in a larger cell.", "r²SCAN": 130.2, "LAK": 131.5, "HSE06": 132.1}, {"member": "cell 1, site 159", "note": "Its form is a separate and much higher structure."}, {"member": "cell 2, site 113", "note": "Its form is shallow in r²SCAN, and may ionise in a larger cell. Its form is a separate and much higher structure.", "r²SCAN": 339.0, "LAK": 353.7, "HSE06": 380.8}, {"member": "cell 3, site 129", "r²SCAN": 74.2, "LAK": 78.4, "HSE06": 78.4}, {"member": "cell 5, site 109", "note": "Its form is shallow in r²SCAN, and may ionise in a larger cell.", "r²SCAN": 141.4, "LAK": 136.4, "HSE06": 154.4}, {"member": "cell 5, site 73", "note": "Its form is shallow in r²SCAN, and may ionise in a larger cell.", "r²SCAN": 123.1, "LAK": 131.5, "HSE06": 128.6}, {"member": "cell 6, site 118", "note": "Its form lies over another that a wider search found at its site.", "r²SCAN": 64.7, "LAK": 67.9, "HSE06": 68.2}, {"member": "cell 6, site 150", "note": "Its form is a separate and much higher structure."}, {"member": "cell 7, site 76", "note": "Its form is shallow in r²SCAN, and may ionise in a larger cell.", "r²SCAN": 311.7, "LAK": 310.4, "HSE06": 323.1}, {"member": "cell 8, site 107", "note": "Its form is shallow in r²SCAN, and may ionise in a larger cell.", "r²SCAN": 212.1, "LAK": 208.7, "HSE06": 230.2}, {"member": "cell 8, site 126", "note": "Its form is shallow in r²SCAN, and may ionise in a larger cell.", "r²SCAN": 483.0, "LAK": 493.6, "HSE06": 519.7}, {"member": "cell 8, site 85", "note": "Its form is shallow in r²SCAN, and may ionise in a larger cell. Its form lies over another that a wider search found at its site. Its form is a separate and much higher structure.", "r²SCAN": 345.2, "LAK": 338.4, "HSE06": 361.2}]}, {"quantity": "¹H's isotropic coupling at an H that isn't a hydroxyl's at charge 0 (with one electron trapped on metals), in MHz", "methods_and_checks": ["Plane-wave PAW DFT in VASP 6.6.1, with the potentials In_d, Ga_d_GW, Zn, O and H, at 450 eV, in a periodic amorphous cell of about 72 metal atoms, made self-consistent at the one k-point (¼, ¼, ¼). Each run begins with a rough one in PBEsol, which in a charged cell gives a BRMIX warning, as it starts from neutral atoms. Every run is a single point at a structure that r²SCAN relaxed in our DFT code, in a cell that a learned potential had quenched. A defect's structure is a minimum from a search about one site. It needn't be the lowest there, nor its charge the stable one. The cell has one defect for about 100 O, and a uniform background cancels any charge. Its O are matched to the perfect film's by the least movement, which also names any vacant site, and a distance from the defect is from the nearest of that site and its H. r²SCAN and LAK are meta-GGAs, and HSE06 is a screened hybrid. A hyperfine coupling, as ESR or ENDOR sees it, is between the cell's one unpaired electron and a nucleus, with the atoms at rest, scalar relativity and no spin–orbit coupling. It has an isotropic (Fermi contact) part and a dipolar one, and its principal values include both. The core's polarisation is included for O, and left out for the metals. The nuclear g-factors are 5.586 for ¹H, −0.758 for ¹⁷O, 1.231 for ¹¹⁵In, 1.344 for ⁶⁹Ga and 0.350 for ⁶⁷Zn, from PySCF's table. An atom's spin is that within its own sphere, so the atoms' spins add up to less than one, and H's small sphere holds only about 37% of a neutral H atom's. The spread is the share of the atoms over which the spin lies, by the participation ratio of their spins' sizes. The pattern's standard deviation is that in field of all the ESR lines together, resolved splittings included, from the couplings of all the cell's In, Ga and H, taken as those isotopes, over all directions, at a g of 2 and in a much greater field. It isn't one line's width, and where one nucleus gives most of it, ESR may see separate lines. In, Ga and Zn count as bonded to O within 2.65, 2.35 and 2.5 Å, and to H within 2.45, 2.2 and 2.25, and H to O within 1.3. Such a form is almost never the stable one, and many sites have none. Of about 2,100, 99% lay over the mean of the two neighbouring charges in HSE06, and a neutral H atom by 1.7 to 3.2 eV. In eight small radicals in r²SCAN, each element's largest principal values were on average within 3% of those of PySCF with all electrons. In another, whose spin lies in a p orbital of O, r²SCAN's isotropic part there was 50% too large, and HSE06's 4%. At a Zn with spin in its d shell, the core's term that is left out can exceed the isotropic coupling. In six defects' cells in r²SCAN, four k-points moved the largest isotropic coupling by at most 3%, though in three the gap closed, so a larger cell, which wasn't tried, might not hold the electron so. LAK's and HSE06's values are at r²SCAN's structure, and would differ at their own. No second code has repeated a film. Against the largest principal values at ten nuclei, of interstitial Zn in ZnSe, H in CaF₂, muonium in MgO and the radicals ZnH, GaO and InO, HSE06's median miss was 5%, with eight within 30%, which passes our bars of 15% and three quarters. r²SCAN's was 5%, and LAK's 6%. But the only Ga and In among them, in GaO and InO, were 46 and 68% too small in HSE06, 30 and 44% in r²SCAN, and 10 and 12% in LAK. We found no measured coupling of a vacancy, or in a film."], "members": [{"note": "Its form is shallow in r²SCAN, and may ionise in a larger cell. Its form lies over another that a wider search found at its site.", "r²SCAN": 131.0, "LAK": 121.0, "HSE06": 119.0}, {"note": "Its form is shallow in r²SCAN, and may ionise in a larger cell.", "r²SCAN": 94.0, "LAK": 89.0, "HSE06": 77.0}, {"note": "Its form is a separate and much higher structure."}, {"note": "Its form is shallow in r²SCAN, and may ionise in a larger cell. Its form is a separate and much higher structure.", "r²SCAN": 31.0, "LAK": 26.0, "HSE06": 26.0}, {"LAK": 16.0, "HSE06": 15.0}, {"note": "Its form is shallow in r²SCAN, and may ionise in a larger cell.", "r²SCAN": 302.0, "LAK": 281.0, "HSE06": 287.0}, {"note": "Its form is shallow in r²SCAN, and may ionise in a larger cell.", "r²SCAN": 85.0, "LAK": 72.0, "HSE06": 77.0}, {"note": "Its form lies over another that a wider search found at its site.", "r²SCAN": 5.0, "LAK": 4.0, "HSE06": 4.0}, {"r²SCAN": 7.0, "LAK": 6.0, "HSE06": 5.0}, {"note": "Its form is a separate and much higher structure."}, {"note": "Its form is shallow in r²SCAN, and may ionise in a larger cell.", "r²SCAN": 102.0, "LAK": 92.0, "HSE06": 85.0}, {"note": "Its form is shallow in r²SCAN, and may ionise in a larger cell.", "r²SCAN": 110.0, "LAK": 98.0, "HSE06": 89.0}, {"note": "Its form is shallow in r²SCAN, and may ionise in a larger cell.", "r²SCAN": 47.0, "LAK": 44.0}, {"note": "Its form is shallow in r²SCAN, and may ionise in a larger cell. Its form lies over another that a wider search found at its site. Its form is a separate and much higher structure.", "LAK": 21.0, "HSE06": 19.0}]}, {"quantity": "¹¹⁵In's isotropic coupling at the metal with the most spin at charge 0 (with one electron trapped on metals), in MHz", "methods_and_checks": ["Plane-wave PAW DFT in VASP 6.6.1, with the potentials In_d, Ga_d_GW, Zn, O and H, at 450 eV, in a periodic amorphous cell of about 72 metal atoms, made self-consistent at the one k-point (¼, ¼, ¼). Each run begins with a rough one in PBEsol, which in a charged cell gives a BRMIX warning, as it starts from neutral atoms. Every run is a single point at a structure that r²SCAN relaxed in our DFT code, in a cell that a learned potential had quenched. A defect's structure is a minimum from a search about one site. It needn't be the lowest there, nor its charge the stable one. The cell has one defect for about 100 O, and a uniform background cancels any charge. Its O are matched to the perfect film's by the least movement, which also names any vacant site, and a distance from the defect is from the nearest of that site and its H. r²SCAN and LAK are meta-GGAs, and HSE06 is a screened hybrid. A hyperfine coupling, as ESR or ENDOR sees it, is between the cell's one unpaired electron and a nucleus, with the atoms at rest, scalar relativity and no spin–orbit coupling. It has an isotropic (Fermi contact) part and a dipolar one, and its principal values include both. The core's polarisation is included for O, and left out for the metals. The nuclear g-factors are 5.586 for ¹H, −0.758 for ¹⁷O, 1.231 for ¹¹⁵In, 1.344 for ⁶⁹Ga and 0.350 for ⁶⁷Zn, from PySCF's table. An atom's spin is that within its own sphere, so the atoms' spins add up to less than one, and H's small sphere holds only about 37% of a neutral H atom's. The spread is the share of the atoms over which the spin lies, by the participation ratio of their spins' sizes. The pattern's standard deviation is that in field of all the ESR lines together, resolved splittings included, from the couplings of all the cell's In, Ga and H, taken as those isotopes, over all directions, at a g of 2 and in a much greater field. It isn't one line's width, and where one nucleus gives most of it, ESR may see separate lines. In, Ga and Zn count as bonded to O within 2.65, 2.35 and 2.5 Å, and to H within 2.45, 2.2 and 2.25, and H to O within 1.3. Such a form is almost never the stable one, and many sites have none. Of about 2,100, 99% lay over the mean of the two neighbouring charges in HSE06, and a neutral H atom by 1.7 to 3.2 eV. In eight small radicals in r²SCAN, each element's largest principal values were on average within 3% of those of PySCF with all electrons. In another, whose spin lies in a p orbital of O, r²SCAN's isotropic part there was 50% too large, and HSE06's 4%. At a Zn with spin in its d shell, the core's term that is left out can exceed the isotropic coupling. In six defects' cells in r²SCAN, four k-points moved the largest isotropic coupling by at most 3%, though in three the gap closed, so a larger cell, which wasn't tried, might not hold the electron so. LAK's and HSE06's values are at r²SCAN's structure, and would differ at their own. No second code has repeated a film. Against the largest principal values at ten nuclei, of interstitial Zn in ZnSe, H in CaF₂, muonium in MgO and the radicals ZnH, GaO and InO, HSE06's median miss was 5%, with eight within 30%, which passes our bars of 15% and three quarters. r²SCAN's was 5%, and LAK's 6%. But the only Ga and In among them, in GaO and InO, were 46 and 68% too small in HSE06, 30 and 44% in r²SCAN, and 10 and 12% in LAK. We found no measured coupling of a vacancy, or in a film."], "members": [{"member": "cell 1, site 157, In 7 (4 O)", "note": "Its form is shallow in r²SCAN, and may ionise in a larger cell. Its form lies over another that a wider search found at its site.", "r²SCAN": 5119.0, "LAK": 5305.0, "HSE06": 5352.0}, {"member": "cell 2, site 113, In 4 (4 O)", "note": "Its form is shallow in r²SCAN, and may ionise in a larger cell. Its form is a separate and much higher structure.", "r²SCAN": 3254.0, "LAK": 3416.0, "HSE06": 3677.0}, {"note": "Its form is a separate and much higher structure."}, {"member": "cell 7, site 76, In 31 (4 O)", "note": "Its form is shallow in r²SCAN, and may ionise in a larger cell.", "r²SCAN": 2539.0, "LAK": 2589.0, "HSE06": 2631.0}, {"member": "cell 8, site 107, In 17 (4 O)", "note": "Its form is shallow in r²SCAN, and may ionise in a larger cell.", "r²SCAN": 2039.0, "LAK": 2007.0, "HSE06": 2220.0}, {"member": "cell 8, site 126, In 15 (4 O)", "note": "Its form is shallow in r²SCAN, and may ionise in a larger cell.", "r²SCAN": 4617.0, "LAK": 4745.0, "HSE06": 4991.0}, {"member": "cell 8, site 85, In 20 (6 O)", "note": "Its form is shallow in r²SCAN, and may ionise in a larger cell. Its form lies over another that a wider search found at its site. Its form is a separate and much higher structure.", "r²SCAN": 2755.0, "LAK": 2659.0, "HSE06": 2897.0}]}, {"quantity": "⁶⁹Ga's isotropic coupling at the metal with the most spin at charge 0 (with one electron trapped on metals), in MHz", "methods_and_checks": ["Plane-wave PAW DFT in VASP 6.6.1, with the potentials In_d, Ga_d_GW, Zn, O and H, at 450 eV, in a periodic amorphous cell of about 72 metal atoms, made self-consistent at the one k-point (¼, ¼, ¼). Each run begins with a rough one in PBEsol, which in a charged cell gives a BRMIX warning, as it starts from neutral atoms. Every run is a single point at a structure that r²SCAN relaxed in our DFT code, in a cell that a learned potential had quenched. A defect's structure is a minimum from a search about one site. It needn't be the lowest there, nor its charge the stable one. The cell has one defect for about 100 O, and a uniform background cancels any charge. Its O are matched to the perfect film's by the least movement, which also names any vacant site, and a distance from the defect is from the nearest of that site and its H. r²SCAN and LAK are meta-GGAs, and HSE06 is a screened hybrid. A hyperfine coupling, as ESR or ENDOR sees it, is between the cell's one unpaired electron and a nucleus, with the atoms at rest, scalar relativity and no spin–orbit coupling. It has an isotropic (Fermi contact) part and a dipolar one, and its principal values include both. The core's polarisation is included for O, and left out for the metals. The nuclear g-factors are 5.586 for ¹H, −0.758 for ¹⁷O, 1.231 for ¹¹⁵In, 1.344 for ⁶⁹Ga and 0.350 for ⁶⁷Zn, from PySCF's table. An atom's spin is that within its own sphere, so the atoms' spins add up to less than one, and H's small sphere holds only about 37% of a neutral H atom's. The spread is the share of the atoms over which the spin lies, by the participation ratio of their spins' sizes. The pattern's standard deviation is that in field of all the ESR lines together, resolved splittings included, from the couplings of all the cell's In, Ga and H, taken as those isotopes, over all directions, at a g of 2 and in a much greater field. It isn't one line's width, and where one nucleus gives most of it, ESR may see separate lines. In, Ga and Zn count as bonded to O within 2.65, 2.35 and 2.5 Å, and to H within 2.45, 2.2 and 2.25, and H to O within 1.3. Such a form is almost never the stable one, and many sites have none. Of about 2,100, 99% lay over the mean of the two neighbouring charges in HSE06, and a neutral H atom by 1.7 to 3.2 eV. In eight small radicals in r²SCAN, each element's largest principal values were on average within 3% of those of PySCF with all electrons. In another, whose spin lies in a p orbital of O, r²SCAN's isotropic part there was 50% too large, and HSE06's 4%. At a Zn with spin in its d shell, the core's term that is left out can exceed the isotropic coupling. In six defects' cells in r²SCAN, four k-points moved the largest isotropic coupling by at most 3%, though in three the gap closed, so a larger cell, which wasn't tried, might not hold the electron so. LAK's and HSE06's values are at r²SCAN's structure, and would differ at their own. No second code has repeated a film. Against the largest principal values at ten nuclei, of interstitial Zn in ZnSe, H in CaF₂, muonium in MgO and the radicals ZnH, GaO and InO, HSE06's median miss was 5%, with eight within 30%, which passes our bars of 15% and three quarters. r²SCAN's was 5%, and LAK's 6%. But the only Ga and In among them, in GaO and InO, were 46 and 68% too small in HSE06, 30 and 44% in r²SCAN, and 10 and 12% in LAK. We found no measured coupling of a vacancy, or in a film."], "members": [{"member": "cell 1, site 157, from a later search, Ga 48 (3 O)", "note": "Its form is shallow in r²SCAN, and may ionise in a larger cell.", "r²SCAN": 2537.0, "LAK": 2732.0, "HSE06": 2652.0}, {"note": "Its form is a separate and much higher structure."}, {"member": "cell 3, site 129, Ga 56 (3 O)", "r²SCAN": 1847.0, "LAK": 1956.0, "HSE06": 1954.0}, {"member": "cell 5, site 109, Ga 39 (3 O)", "note": "Its form is shallow in r²SCAN, and may ionise in a larger cell.", "r²SCAN": 1207.0, "LAK": 1294.0, "HSE06": 1209.0}, {"member": "cell 5, site 73, Ga 42 (2 O and 1 H)", "note": "Its form is shallow in r²SCAN, and may ionise in a larger cell.", "r²SCAN": 3009.0, "LAK": 3236.0, "HSE06": 3152.0}, {"note": "Its form lies over another that a wider search found at its site.", "r²SCAN": 1606.0, "LAK": 1687.0, "HSE06": 1695.0}]}]}